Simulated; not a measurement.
{"formula": "Sr2AgCuO4", "space_group": "P4/mmm", "property": "relaxed structure and formation energy", "method": {"name": "r²SCAN", "program": "dft", "known_error": "On oxides and halides in our tests, it missed measured formation enthalpies by 0.07 eV per atom and volumes by 1% on average. Its competing phases and elements may have used any of our builds. Put on one zero, their energies agreed within 0.13 meV per atom in nine of ten, but about one magnetic run in fifty ended in another state."}, "notes": ["The hull is built from a list of measured and predicted phases of these elements, in the same method. Most of those were relaxed by a learned potential and then loosely by DFT, which in a few left the potential's cell as it was.", "In our tests the cohesive energies of 22 transition metals missed by 0.4 eV per atom on average, and a compound carries its elements' errors in proportion.", "The states at the Fermi level are averaged over about 0.1 eV.", "The formation energy is relative to fcc Ag, fcc Sr (ferromagnetic in r²SCAN, unlike the real metal; the moments lower that metal by about 8 meV per Sr atom), fcc Cu and O₂ molecules.", "Our list of phases has no other structure of this formula, so none was compared.", "r²SCAN binds monovalent Cu in oxides too weakly against divalent Cu and the metal, by about 0.1 eV for each Cu atom in our test against measurement. So it makes Cu₂O unstable against CuO and Cu, though the real one is stable."], "caution": "Some of these results are doubtful; see the notes after them.", "values": {"formation_energy_eV_per_atom": -1.811, "energy_above_hull_meV_per_atom": 11, "cohesive_energy_eV_per_atom": 4.53, "band_gap_eV": 0.0, "states_at_fermi_level_per_eV_per_atom": 0.15, "unenhanced_sommerfeld_coefficient_mJ_per_K2_per_mol_of_atoms": 0.35, "density_g_per_cm3": 6.1, "volume_Å3_per_atom": 13.98, "magnetic_order": "none", "dimensions_of_bonding": 3, "is_polar": false, "nearest_neighbours_Å": {"Cu–O": 1.9, "Ag–O": 2.17, "Sr–O": 2.65}, "neighbours": {"Ag": "4 O at 2.17 Å [AgO₄ square]", "Sr": "8 O at 2.65 Å [SrO₈ cube]", "Cu": "4 O at 1.90 Å [CuO₄ square]", "O": "1 Cu at 1.90 Å, 1 Ag at 2.17 Å (Cu–O–Ag 180°) and 4 Sr at 2.65 Å"}, "shortest_distances_of_other_pairs_Å": {"Ag–Sr": 3.34, "Sr–Cu": 3.34, "Ag–Ag": 3.39, "Sr–Sr": 3.39, "Cu–Cu": 3.39}, "lowest_mixture_of_other_formulas": [{"formula": "Sr4Cu2O7", "space_group": "P2_1/c", "share_of_atoms": 0.722, "formation_energy_eV_per_atom": -2.198, "structure_is_from": "the Materials Project"}, {"formula": "SrAg3O4", "space_group": "Pm-3n", "share_of_atoms": 0.167, "formation_energy_eV_per_atom": -0.976, "structure_is_from": "OQMD"}, {"formula": "Ag", "share_of_atoms": 0.062}, {"formula": "SrCu2O4", "space_group": "I4_1/a", "share_of_atoms": 0.049, "formation_energy_eV_per_atom": -1.467, "structure_is_by_analogy": true}], "energy_above_that_mixture_meV_per_atom": 11}, "structure": {"cell": {"a": 5.743, "c": 3.392}, "sites": [["Ag", "1a", 0, 0, 0], ["Sr", "2e", 0, 0.5, 0.5], ["Cu", "1c", 0.5, 0.5, 0], ["O", "4j", 0.2666, 0.2666, 0]], "relaxed_in": "r²SCAN", "before_relaxation": {"source": "a calculated one, made by putting other elements into a structure from the Materials Project or the Crystallography Open Database and relaxing it with the learned potential PET-OMat", "space_group": "C2/m", "cell": {"a": 7.236, "b": 9.304, "c": 3.615, "beta": 90.99}, "sites": [["Ag", "2a", 0, 0, 0], ["Sr", "4f", 0.25, 0.25, 0.5], ["Cu", "2b", 0, 0.5, 0], ["O", "4g", 0, 0.295, 0], ["O", "4i", 0.261, 0, 0.7726]]}}, "notes_on_the_results": {"notes": ["DFT reaches this structure both by itself and after a learned potential has taken the relaxation's first steps. No distortion of lower symmetry was looked for, except any that an order of spins or orbitals brings, so the crystal may be unstable against one.", "The crystal's relaxation began in space group C2/m with 8 atoms in the primitive cell, and ended within 0.03 Å of the higher symmetry of space group P4/mmm.", "Through its 4 O, Ag shares edges with 8 Sr, and corners with 4 Cu. Through its 8 O, Sr shares faces with 2 Sr, edges with 4 Ag, 4 Sr and 4 Cu, and corners with 8 Sr. Through its 4 O, Cu shares edges with 8 Sr, and corners with 4 Ag.", "Weak moments appear on a coarse mesh of k-points, but not on the finest.", "Its electrons could fill whole bands, but these overlap the next by at least 0.88 eV.", "By the formula's charges, there are holes on its Cu, its Ag or its anions, which r²SCAN may spread too far. So the real crystal may have moments or a gap, as most other salts with such holes do in our calculations."]}, "run_times": {"relaxation_and_ground_state": ["r²SCAN single point, 19 runs: from 7 s (8 atoms, 160 k-points, spin-polarised, light settings) to 33 s (8 atoms, 720 k-points, spin-polarised) on 4 vCPUs (AMD EPYC), summing to 5.2 min.", "r²SCAN relaxation, 3 runs (8 atoms, 350 k-points, 7 steps): from 15 s to 31 s (spin-polarised) on 16 vCPUs (AMD EPYC), summing to 65 s.", "r²SCAN relaxation, 2 runs (8 atoms): 16 s (128 k-points, 4 steps) and 18 s (54 k-points, 10 steps) on 4 vCPUs (AMD EPYC).", "r²SCAN single point with band energies (8 atoms, 384 k-points, bands at 190 k-points): 12 s on 4 vCPUs (AMD EPYC).", "Together these used 41 vCPU-minutes."]}}